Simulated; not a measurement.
{"formula": "LaRh2P", "space_group": "Cmmm", "property": "relaxed structure and formation energy", "method": {"name": "r²SCAN", "program": "dft", "known_error": "On compounds other than oxides and halides in our tests, it missed measured formation enthalpies by 0.06 eV per atom and volumes by 1.6% on average. Its competing phases and elements may have used any of our builds. Put on one zero, their energies agreed within 0.13 meV per atom in nine of ten, but about one magnetic run in fifty ended in another state."}, "notes": ["A learned potential took the relaxation's first steps, and DFT finished it. No distortion of lower symmetry was looked for, except any that an order of spins or orbitals brings, so the crystal may be unstable against one.", "The hull is built from a list of measured and predicted phases of these elements, in the same method. Most of those were relaxed by a learned potential and then loosely by DFT, which in a few left the potential's cell as it was.", "In our tests the cohesive energies of 22 transition metals missed by 0.4 eV per atom on average, and a compound carries its elements' errors in proportion.", "The states at the Fermi level are averaged over about 0.1 eV.", "A label such as Rh1 counts that element's sites, in the structure's order.", "The formation energy is relative to double hcp La, fcc Rh and black P (measured enthalpies usually start from red P or else from white P, which lies higher)."], "values": {"formation_energy_eV_per_atom": -1.119, "energy_above_hull_meV_per_atom": 38, "cohesive_energy_eV_per_atom": 5.67, "band_gap_eV": 0.0, "states_at_fermi_level_per_eV_per_atom": 0.45, "unenhanced_sommerfeld_coefficient_mJ_per_K2_per_mol_of_atoms": 1.07, "density_g_per_cm3": 8.49, "volume_Å3_per_atom": 18.36, "magnetic_order": "none", "dimensions_of_bonding": 3, "is_polar": false, "nearest_neighbours_Å": {"Rh–P": 2.29, "La–Rh": 3.04}, "neighbours": {"La": "10 Rh at 3.04 to 3.41 Å and 4 P at 3.11 Å", "Rh1": "4 P at 2.45 Å, 4 Rh at 2.85 Å and 4 La at 3.30 Å", "Rh2": "4 P at 2.43 Å, 4 Rh at 2.85 Å and 4 La at 3.32 Å", "Rh3": "1 P at 2.29 Å, 2 Rh at 2.63 Å and 6 La (4 at 3.04 and 2 at 3.41 Å)", "P": "5 Rh (1 at 2.29, 2 at 2.43 and 2 at 2.45 Å) and 4 La at 3.11 Å"}, "lowest_mixture_of_other_formulas": [{"formula": "La3Rh7P2", "space_group": "Cmmm", "share_of_atoms": 0.5, "formation_energy_eV_per_atom": -0.992, "structure_is_by_analogy": true}, {"formula": "La7Rh17P12", "space_group": "C2/m", "share_of_atoms": 0.3, "formation_energy_eV_per_atom": -1.214, "structure_is_by_analogy": true}, {"formula": "LaRhP", "space_group": "I4_1md", "share_of_atoms": 0.2, "formation_energy_eV_per_atom": -1.399, "structure_is_from": "the Materials Project"}], "energy_above_that_mixture_meV_per_atom": 21}, "structure": {"cell": {"a": 4.009, "b": 18.066, "c": 4.056}, "sites": [["La", "4i", 0, 0.3546, 0], ["Rh", "2a", 0, 0, 0], ["Rh", "2c", 0.5, 0, 0.5], ["Rh", "4j", 0, 0.2031, 0.5], ["P", "4j", 0, 0.0762, 0.5]], "relaxed_in": "r²SCAN", "before_relaxation": {"source": "a calculated one from the Alexandria database", "space_group": "Cmmm", "cell": {"a": 4.039, "b": 18.094, "c": 4.076}, "sites": [["La", "4i", 0, 0.3555, 0], ["Rh", "2a", 0, 0, 0], ["Rh", "2c", 0.5, 0, 0.5], ["Rh", "4j", 0, 0.2038, 0.5], ["P", "4j", 0, 0.0767, 0.5]]}}, "notes_on_the_results": {"notes": ["Through its 4 P, La shares edges with 4 La and 4 Rh, and corners with 4 La (La–P–La 133°) and 12 Rh. Through their 4 P, Rh1 and Rh2 each share edges with 4 La and 6 Rh, and corners with 8 La and 4 Rh (Rh–P–Rh 124°). Through its 1 P, Rh3 shares corners with 4 La and 4 Rh (Rh–P–Rh 124°).", "The crystal lies 38 meV per atom above another structure of this formula, one from OQMD in space group Cmcm. That structure has a formation energy of −1.157 eV per atom and 18.3 Å³ per atom, and is listed with 8 atoms in its primitive cell. On its own mesh of k-points, that structure's gap is zero in r²SCAN.", "No lower state came from starting with parallel or opposed spins."]}, "run_times": {"relaxation_and_ground_state": ["The learned potential PET-MAD, first guess at the structure, which DFT may not use (8 atoms): 16 s on 4 vCPUs (AMD EPYC).", "r²SCAN single point, 10 runs (8 atoms): from 12 s (270 k-points, light settings) to 29 s (280 k-points, spin-polarised, light settings) on 4 vCPUs (Intel Xeon), summing to 3.6 min.", "r²SCAN single point, 4 runs (16 atoms, spin-polarised, light settings): from 19 s (140 k-points) to 47 s (144 k-points) on 16 vCPUs (Intel Xeon), summing to 2.0 min.", "r²SCAN relaxation (8 atoms, 270 k-points, 5 steps): 13 s on 16 vCPUs (Intel Xeon).", "r²SCAN single point with band energies (8 atoms, 320 k-points, bands at 270 k-points): 16 s on 16 vCPUs (Intel Xeon).", "Together these used 56 vCPU-minutes."]}}